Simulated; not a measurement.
{"material": "Pt₃Sn on AlN(000-1)", "family": "contacts to nitride semiconductors", "design": {"semiconductor": "AlN", "face": "(000-1)", "contact": "Pt3Sn"}, "name": "Pt₃Sn on AlN(000-1)", "semiconductor": "AlN", "semiconductor_face": "(000-1)", "contact": "Pt3Sn", "contact_structure": "relaxed from COD 1523555", "contact_space_group": "Pm-3m", "spin": "none, so any magnetic order is left out", "terminating_element": null, "segregated_element": null, "method": "Periodic cells of alternating semiconductor and contact, each with two interfaces and its own orientation of the contact, which takes the strain. The learned potential PET-MAD chose each cell's endings and arrangement. Our DFT code then relaxed all but the semiconductor's middle in r²SCAN (PAW, 480 eV). A barrier joins r²SCAN's Fermi level to the bulk's HSE06 band edges through the electrostatic potential in that middle, with spin–orbit coupling in the valence edge. It is the named face's, and the interface energy is the mean of that face's and the opposite one's. The interface energy is against the bulk semiconductor and the strained contact, whose strain energy is the learned potential's, at the chemical potentials given, which are in the middle of any range that is left free, and against the pure element for any added atoms. That with no reservoir has each cell at the potentials that favour it least, of those that the two crystals allow. A relaxation has settled once its forces are under 0.12 eV/Å and the next step promises under 0.03 eV, or once they are under 0.35 eV/Å and two steps have gained under 0.03 eV.", "check_against_measurements": {"summary": "This method failed its comparison with measurements on such contacts. Against published electron barriers of 13 contacts on GaN and AlN, it was 1.16 eV off (root mean square), though studies of n-type and p-type layers differ by more than that among themselves. Within one study, the difference between two contacts was 1.00 eV off, which is worse than the 0.42 eV of predicting none. AlGaN₂, BN, most compounds and interface energies are unchecked. That comparison came before the search was made to favour stoichiometric faces, and a rerun of most of its cases was still worse than predicting none. The calculated gaps of GaN and AlN are 3.15 and 5.61 eV, against a measured 3.43 (Liu et al., MRS Proceedings) and 6.02 (Physical Review B 82, 075208, 2010). So these values are this method's, and aren't known to be a real contact's.", "properties": {}}, "notes": ["with one cell, the barrier is that of the arrangement found, and another search could give a different one", "on this polar face the barrier is rough, as the potential's slope in the semiconductor's middle is followed in a straight line to the face", "every interface is clean and at 0 K; the search lets the outer 3 to 4 Å of each crystal mix, which for a reactive metal can take up most or all of the contact, as that may be only 11 Å thick", "the search is short and can miss the lowest arrangement, and the barriers have no image lowering or band bending", "the k-mesh is shifted to leave out the zone's centre, so states at a band's very edge aren't sampled; a negative barrier means that the Fermi level lies in the band, and its size is rough", "VASP supplied the band edges' small steps from the k-mesh to the true extrema, and the spin–orbit shift", "in choosing the cells, any more or less N than a stoichiometric face has was priced at whichever end of the semiconductor's range of chemical potentials favours it least", "the search could add or remove outer atoms, so the element that meets the contact needn't be the one that usually ends this face"], "electron_barrier_eV": 3.1, "hole_barrier_eV": 2.51, "hse06_band_gap_eV": 5.61, "interface_energy_J_per_m2": 1.71, "interface_energy_with_no_reservoir_J_per_m2": 1.74, "values_are": "means over the cells", "cells_without_a_result": 0, "barrier_standard_error_eV": 0.27, "barrier_standard_error_is": "from the 0.27 eV by which such a contact's cells usually scatter", "chemical_potentials_against_the_elements_eV": {"Al": -1.63, "N": -1.63, "Pt": -0.28, "Sn": -0.85}, "cells": [{"contact_face": "(100)", "contact_strains_percent": [-1.8, -5.5], "area_angstrom2": 75.2, "formula": "Al81N81Pt59Sn20", "electron_barrier_eV": 3.1, "hole_barrier_eV": 2.51, "interface_energy_J_per_m2": 1.71, "rough_electron_barrier_at_the_opposite_face_eV": 3.74, "k_mesh": [6, 2, 1], "largest_force_eV_per_angstrom": 0.081, "relaxation_settled": true, "thickest_mixed_layer_angstrom": 0.0, "contact_atoms": 79, "contact_atoms_over_3.6_angstrom_from_the_semiconductors": 60, "structure_from_the_learned_potential": {"lattice_angstrom": [[4.659, 2.69, 0.0], [-9.318, 10.759, 0.0], [-1.13, 0.424, 39.66]], "species": ["Sn", "Sn", "Sn", "Pt", "Pt", "Pt", "Sn", "Pt", "Sn", "Pt", "Pt", "Pt", "Pt", "Pt", "Pt", "Pt", "Pt", "Pt", "Pt", "Pt", "Al", "Al", "Al", "Al", "Al", "Al", "Al", "Al", "Al", "N", "N", "N", "N", "N", "N", "N", "N", "N", "Al", "Al", "Al", "Al", "Al", "Al", "Al", "Al", "Al", "N", "N", "N", "N", "N", "N", "N", "N", "N", "Al", "Al", "Al", "Al", "Al", "Al", "Al", "Al", "Al", "N", "N", "N", "N", "N", "N", "N", "N", "N", "Al", "Al", "Al", "Al", "Al", "Al", "Al", "Al", "Al", "N", "N", "N", "N", "N", "N", "N", "N", "N", "Al", "Al", "Al", "Al", "Al", "Al", "Al", "Al", "Al", "N", "N", "N", "N", "N", "N", "N", "N", "N", "Al", "Al", "Al", "Al", "Al", "Al", "Al", "Al", "Al", "N", "N", "N", "N", "N", "N", "N", "N", "N", "Al", "Al", "Al", "Al", "Al", "Al", "Al", "Al", "Al", "N", "N", "N", "N", "N", "N", "N", "N", "N", "Al", "Al", "Al", "Al", "Al", "Al", "Al", "Al", "Al", "N", "N", "N", "N", "N", "N", "N", "N", "N", "Al", "Al", "Al", "Al", "Al", "Al", "Al", "Al", "Al", "N", "N", "N", "N", "N", "N", "N", "N", "N", "Sn", "Sn", "Sn", "Sn", "Pt", "Pt", "Pt", "Pt", "Sn", "Pt", "Pt", "Pt", "Pt", "Pt", "Pt", "Pt", "Pt", "Pt", "Pt", "Pt", "Sn", "Pt", "Sn", "Pt", "Sn", "Pt", "Sn", "Pt", "Sn", "Pt", "Pt", "Pt", "Pt", "Pt", "Pt", "Pt", "Pt", "Pt", "Pt", "Pt", "Sn", "Pt", "Sn", "Pt", "Sn", "Pt", "Sn", "Pt", "Sn", "Pt", "Pt", "Pt", "Pt", "Pt", "Pt", "Pt", "Pt", "Pt", "Pt"], "cartesian_positions_angstrom": [[-4.806, 7.966, -14.588], [-1.998, 3.165, -14.582], [1.759, 2.037, -14.576], [-3.388, 5.581, -14.758], [-6.164, 10.388, -14.759], [-0.604, 0.743, -14.742], [-3.862, 11.758, -14.54], [0.359, 4.456, -14.74], [-1.05, 6.885, -14.534], [-2.492, 9.298, -14.731], [-0.644, 8.754, -12.565], [-6.697, 8.48, -12.566], [-8.066, 10.894, -12.549], [0.762, 6.36, -12.549], [-5.766, 12.27, -12.526], [-1.557, 4.973, -12.521], [-0.124, 2.576, -12.535], [2.191, 3.951, -12.535], [-4.388, 9.823, -12.488], [-2.989, 7.394, -12.485], [-3.097, 5.39, -10.379], [-6.2, 10.76, -10.376], [-4.63, 8.085, -10.364], [-1.545, 2.681, -10.326], [1.547, 2.699, -10.321], [-4.674, 13.44, -10.304], [-0.017, 5.369, -10.299], [-3.123, 10.737, -10.276], [-1.58, 8.063, -10.274], [-4.652, 6.283, -9.706], [-6.202, 8.967, -9.706], [-3.095, 3.587, -9.7], [1.559, 0.904, -9.698], [3.109, 3.583, -9.667], [-4.658, 11.652, -9.667], [-1.556, 6.277, -9.664], [-0.001, 3.589, -9.664], [-3.105, 8.965, -9.636], [-4.656, 6.279, -7.775], [-6.209, 8.967, -7.775], [-7.762, 11.655, -7.772], [-3.105, 3.59, -7.773], [-4.662, 11.656, -7.758], [3.104, 3.588, -7.756], [-1.555, 6.273, -7.756], [-0.0, 3.584, -7.754], [-3.109, 8.964, -7.74], [-6.213, 10.756, -7.178], [-3.11, 5.379, -7.177], [0.002, 0.002, -7.177], [0.003, 5.38, -7.177], [-3.103, 10.764, -7.174], [-4.664, 8.066, -7.172], [-1.547, 8.069, -7.174], [1.553, 2.685, -7.173], [-1.557, 2.692, -7.173], [-6.212, 10.758, -5.273], [-4.661, 8.068, -5.27], [-3.104, 10.762, -5.272], [-3.107, 5.379, -5.273], [-1.55, 8.069, -5.271], [-1.554, 2.69, -5.27], [0.002, 5.38, -5.273], [0.002, 0.001, -5.273], [1.554, 2.688, -5.271], [1.553, 0.895, -4.681], [-6.212, 8.966, -4.68], [-4.66, 11.656, -4.683], [-4.658, 6.275, -4.679], [-3.106, 8.966, -4.685], [-3.107, 3.587, -4.68], [-1.553, 6.275, -4.683], [3.106, 3.586, -4.682], [-0.0, 3.586, -4.683], [1.553, 0.897, -2.781], [-6.212, 8.966, -2.781], [-4.659, 11.656, -2.781], [-4.659, 6.276, -2.781], [-3.106, 8.966, -2.781], [-3.106, 3.586, -2.781], [-1.553, 6.276, -2.781], [3.106, 3.586, -2.781], [0.0, 3.586, -2.781], [-6.212, 10.759, -2.193], [-4.659, 8.069, -2.193], [-3.106, 10.759, -2.193], [-3.106, 5.38, -2.193], [-1.553, 8.069, -2.193], [-1.553, 2.69, -2.193], [0.0, 5.38, -2.193], [0.0, 0.0, -2.193], [1.553, 2.69, -2.193], [-6.212, 10.759, -0.294], [-4.659, 8.069, -0.294], [-3.106, 10.759, -0.294], [-3.106, 5.38, -0.294], [-1.553, 8.069, -0.294], [-1.553, 2.69, -0.294], [0.0, 5.38, -0.294], [0.0, 0.0, -0.294], [1.553, 2.69, -0.294], [1.553, 0.897, 0.294], [-6.212, 8.966, 0.294], [-4.659, 11.656, 0.294], [-4.659, 6.276, 0.294], [-3.106, 8.966, 0.294], [-3.106, 3.586, 0.294], [-1.553, 6.276, 0.294], [3.106, 3.586, 0.294], [0.0, 3.586, 0.294], [1.553, 0.897, 2.193], [-6.212, 8.966, 2.193], [-4.659, 11.656, 2.193], [-4.659, 6.276, 2.193], [-3.106, 8.966, 2.193], [-3.106, 3.586, 2.193], [-1.553, 6.276, 2.193], [3.106, 3.586, 2.193], [0.0, 3.586, 2.193], [-6.212, 10.759, 2.781], [-4.659, 8.069, 2.781], [-3.106, 10.759, 2.781], [-3.106, 5.38, 2.781], [-1.553, 8.069, 2.781], [-1.553, 2.69, 2.781], [0.0, 5.38, 2.781], [0.0, 0.0, 2.781], [1.553, 2.69, 2.781], [-6.21, 10.759, 4.673], [-4.656, 8.067, 4.676], [-3.105, 10.759, 4.673], [-3.102, 5.376, 4.68], [-1.55, 8.065, 4.68], [-1.554, 2.694, 4.68], [0.0, 5.379, 4.679], [-0.0, 0.003, 4.676], [1.551, 2.694, 4.68], [1.554, 0.899, 5.267], [-6.21, 8.964, 5.264], [-4.659, 11.658, 5.264], [-4.653, 6.269, 5.274], [-3.102, 8.965, 5.268], [-3.11, 3.583, 5.293], [-1.55, 6.268, 5.292], [3.103, 3.594, 5.275], [-0.005, 3.592, 5.292], [-6.209, 8.963, 7.154], [-4.659, 11.66, 7.154], [-7.761, 11.654, 7.158], [-3.105, 8.971, 7.159], [3.104, 3.596, 7.167], [-4.651, 6.269, 7.166], [-0.005, 3.592, 7.189], [1.548, 6.273, 7.19], [-1.551, 6.269, 7.189], [-4.655, 8.062, 7.745], [-0.004, 0.006, 7.746], [-1.551, 8.066, 7.758], [1.551, 2.692, 7.758], [-6.205, 10.754, 7.75], [-3.107, 10.768, 7.753], [-3.1, 5.367, 7.803], [-1.56, 2.7, 7.804], [0.001, 5.38, 7.842], [-1.551, 8.109, 9.641], [1.59, 2.668, 9.641], [-4.636, 8.058, 9.634], [0.002, 0.02, 9.637], [-6.212, 10.743, 9.646], [-3.118, 10.764, 9.652], [-3.117, 5.383, 9.701], [-1.554, 2.675, 9.702], [-0.008, 5.372, 9.747], [-3.118, 8.989, 10.18], [-7.75, 11.629, 10.18], [3.105, 3.587, 10.219], [-4.656, 6.272, 10.218], [-4.672, 11.669, 10.213], [-6.201, 8.947, 10.21], [-1.568, 6.301, 10.293], [0.016, 3.558, 10.296], [-3.104, 3.586, 10.357], [0.336, 2.932, 12.328], [-1.96, 6.892, 12.327], [-5.985, 8.586, 12.313], [-4.922, 12.021, 12.317], [-7.662, 11.44, 12.34], [-3.221, 9.176, 12.342], [-4.684, 6.268, 12.398], [3.09, 3.586, 12.401], [1.549, 6.263, 12.513], [-3.127, 11.636, 14.231], [-5.458, 10.295, 14.307], [1.075, 4.378, 14.405], [-0.324, 6.808, 14.396], [-2.664, 5.452, 14.429], [-1.264, 3.023, 14.438], [-4.051, 7.875, 14.617], [0.129, 0.599, 14.619], [2.454, 1.957, 14.624], [-1.718, 9.22, 14.624], [-3.625, 9.848, 16.583], [-5.904, 8.407, 16.575], [-4.493, 5.944, 16.637], [-2.19, 7.338, 16.599], [2.904, 3.876, 16.64], [0.602, 2.488, 16.601], [-7.281, 10.733, 16.583], [-5.001, 12.177, 16.577], [-0.773, 4.926, 16.563], [1.549, 6.265, 16.559], [-5.451, 10.289, 18.703], [-4.056, 7.876, 18.686], [-1.727, 9.218, 18.677], [-0.32, 6.786, 18.7], [1.068, 4.378, 18.706], [2.471, 1.944, 18.682], [0.146, 0.601, 18.681], [-3.121, 11.635, 18.718], [-2.647, 5.444, 18.692], [-1.261, 3.038, 18.691], [-3.578, 9.754, 20.785], [-5.91, 8.404, 20.8], [-4.52, 5.979, 20.787], [-2.192, 7.331, 20.784], [2.948, 3.834, 20.781], [0.616, 2.488, 20.79], [-7.312, 10.83, 20.794], [-4.983, 12.174, 20.794], [-0.794, 4.913, 20.789], [1.539, 6.255, 20.81], [-5.448, 10.282, 22.873], [-4.054, 7.864, 22.866], [-1.73, 9.207, 22.893], [-0.332, 6.79, 22.895], [1.08, 4.373, 22.871], [2.468, 1.952, 22.889], [0.14, 0.597, 22.891], [-3.124, 11.623, 22.894], [-2.652, 5.441, 22.893], [-1.246, 3.024, 22.876]]}, "structure_relaxed_in_r2scan": {"lattice_angstrom": [[4.659, 2.69, 0.0], [-9.318, 10.759, 0.0], [-1.04, 0.476, 39.752]], "species": ["Sn", "Sn", "Sn", "Pt", "Pt", "Pt", "Sn", "Pt", "Sn", "Pt", "Pt", "Pt", "Pt", "Pt", "Pt", "Pt", "Pt", "Pt", "Pt", "Pt", "Al", "Al", "Al", "Al", "Al", "Al", "Al", "Al", "Al", "N", "N", "N", "N", "N", "N", "N", "N", "N", "Al", "Al", "Al", "Al", "Al", "Al", "Al", "Al", "Al", "N", "N", "N", "N", "N", "N", "N", "N", "N", "Al", "Al", "Al", "Al", "Al", "Al", "Al", "Al", "Al", "N", "N", "N", "N", "N", "N", "N", "N", "N", "Al", "Al", "Al", "Al", "Al", "Al", "Al", "Al", "Al", "N", "N", "N", "N", "N", "N", "N", "N", "N", "Al", "Al", "Al", "Al", "Al", "Al", "Al", "Al", "Al", "N", "N", "N", "N", "N", "N", "N", "N", "N", "Al", "Al", "Al", "Al", "Al", "Al", "Al", "Al", "Al", "N", "N", "N", "N", "N", "N", "N", "N", "N", "Al", "Al", "Al", "Al", "Al", "Al", "Al", "Al", "Al", "N", "N", "N", "N", "N", "N", "N", "N", "N", "Al", "Al", "Al", "Al", "Al", "Al", "Al", "Al", "Al", "N", "N", "N", "N", "N", "N", "N", "N", "N", "Al", "Al", "Al", "Al", "Al", "Al", "Al", "Al", "Al", "N", "N", "N", "N", "N", "N", "N", "N", "N", "Sn", "Sn", "Sn", "Sn", "Pt", "Pt", "Pt", "Pt", "Sn", "Pt", "Pt", "Pt", "Pt", "Pt", "Pt", "Pt", "Pt", "Pt", "Pt", "Pt", "Sn", "Pt", "Sn", "Pt", "Sn", "Pt", "Sn", "Pt", "Sn", "Pt", "Pt", "Pt", "Pt", "Pt", "Pt", "Pt", "Pt", "Pt", "Pt", "Pt", "Sn", "Pt", "Sn", "Pt", "Sn", "Pt", "Sn", "Pt", "Sn", "Pt", "Pt", "Pt", "Pt", "Pt", "Pt", "Pt", "Pt", "Pt", "Pt"], "cartesian_positions_angstrom": [[-4.907, 7.905, -14.602], [-2.101, 3.122, -14.64], [1.688, 1.978, -14.636], [-3.46, 5.56, -14.811], [-6.224, 10.319, -14.819], [-0.698, 0.736, -14.819], [-3.963, 11.718, -14.643], [0.277, 4.366, -14.817], [-1.134, 6.831, -14.643], [-2.612, 9.242, -14.844], [-0.821, 8.631, -12.636], [-6.904, 8.387, -12.635], [-8.178, 10.827, -12.601], [0.637, 6.298, -12.61], [-5.864, 12.206, -12.55], [-1.669, 4.922, -12.547], [-0.277, 2.5, -12.551], [2.044, 3.858, -12.558], [-4.567, 9.727, -12.456], [-3.151, 7.296, -12.457], [-3.069, 5.413, -10.358], [-6.166, 10.774, -10.354], [-4.591, 8.108, -10.317], [-1.514, 2.691, -10.302], [1.572, 2.721, -10.3], [-4.649, 13.447, -10.303], [0.002, 5.388, -10.3], [-3.091, 10.751, -10.262], [-1.554, 8.084, -10.263], [-4.63, 6.296, -9.681], [-6.18, 8.982, -9.678], [-3.073, 3.599, -9.698], [1.581, 0.92, -9.694], [3.14, 3.593, -9.65], [-4.624, 11.667, -9.651], [-1.525, 6.299, -9.649], [0.023, 3.612, -9.648], [-3.067, 8.988, -9.604], [-4.639, 6.288, -7.773], [-6.191, 8.976, -7.772], [-7.745, 11.664, -7.782], [-3.089, 3.599, -7.783], [-4.642, 11.665, -7.76], [3.123, 3.595, -7.758], [-1.536, 6.286, -7.759], [0.016, 3.596, -7.756], [-3.087, 8.977, -7.731], [-6.197, 10.768, -7.172], [-3.091, 5.387, -7.173], [0.02, 0.012, -7.17], [0.021, 5.391, -7.17], [-3.087, 10.776, -7.159], [-4.646, 8.076, -7.162], [-1.528, 8.077, -7.159], [1.569, 2.694, -7.17], [-1.542, 2.701, -7.171], [-6.204, 10.764, -5.274], [-4.653, 8.073, -5.268], [-3.096, 10.768, -5.267], [-3.098, 5.383, -5.275], [-1.54, 8.073, -5.267], [-1.547, 2.696, -5.274], [0.011, 5.386, -5.273], [0.01, 0.006, -5.273], [1.562, 2.692, -5.273], [1.561, 0.901, -4.676], [-6.203, 8.972, -4.674], [-4.653, 11.662, -4.678], [-4.649, 6.28, -4.674], [-3.097, 8.971, -4.678], [-3.098, 3.591, -4.676], [-1.545, 6.278, -4.678], [3.113, 3.591, -4.68], [0.008, 3.59, -4.68], [1.553, 0.897, -2.781], [-6.212, 8.966, -2.781], [-4.659, 11.656, -2.781], [-4.659, 6.276, -2.781], [-3.106, 8.966, -2.781], [-3.106, 3.586, -2.781], [-1.553, 6.276, -2.781], [3.106, 3.586, -2.781], [0.0, 3.586, -2.781], [-6.212, 10.759, -2.193], [-4.659, 8.069, -2.193], [-3.106, 10.759, -2.193], [-3.106, 5.38, -2.193], [-1.553, 8.069, -2.193], [-1.553, 2.69, -2.193], [0.0, 5.38, -2.193], [0.0, 0.0, -2.193], [1.553, 2.69, -2.193], [-6.212, 10.759, -0.294], [-4.659, 8.069, -0.294], [-3.106, 10.759, -0.294], [-3.106, 5.38, -0.294], [-1.553, 8.069, -0.294], [-1.553, 2.69, -0.294], [0.0, 5.38, -0.294], [0.0, 0.0, -0.294], [1.553, 2.69, -0.294], [1.553, 0.897, 0.294], [-6.212, 8.966, 0.294], [-4.659, 11.656, 0.294], [-4.659, 6.276, 0.294], [-3.106, 8.966, 0.294], [-3.106, 3.586, 0.294], [-1.553, 6.276, 0.294], [3.106, 3.586, 0.294], [0.0, 3.586, 0.294], [1.553, 0.897, 2.193], [-6.212, 8.966, 2.193], [-4.659, 11.656, 2.193], [-4.659, 6.276, 2.193], [-3.106, 8.966, 2.193], [-3.106, 3.586, 2.193], [-1.553, 6.276, 2.193], [3.106, 3.586, 2.193], [0.0, 3.586, 2.193], [-6.212, 10.759, 2.781], [-4.659, 8.069, 2.781], [-3.106, 10.759, 2.781], [-3.106, 5.38, 2.781], [-1.553, 8.069, 2.781], [-1.553, 2.69, 2.781], [0.0, 5.38, 2.781], [0.0, 0.0, 2.781], [1.553, 2.69, 2.781], [-6.21, 10.759, 4.675], [-4.655, 8.066, 4.679], [-3.104, 10.759, 4.675], [-3.103, 5.374, 4.683], [-1.55, 8.065, 4.683], [-1.555, 2.693, 4.683], [-0.0, 5.378, 4.682], [-0.0, 0.003, 4.679], [1.551, 2.693, 4.683], [1.555, 0.899, 5.263], [-6.209, 8.964, 5.258], [-4.658, 11.658, 5.258], [-4.652, 6.268, 5.27], [-3.101, 8.965, 5.263], [-3.111, 3.582, 5.29], [-1.55, 6.268, 5.286], [3.104, 3.594, 5.27], [-0.004, 3.591, 5.286], [-6.207, 8.961, 7.155], [-4.658, 11.658, 7.155], [-7.757, 11.651, 7.16], [-3.104, 8.971, 7.16], [3.105, 3.596, 7.168], [-4.649, 6.266, 7.168], [-0.004, 3.59, 7.191], [1.549, 6.271, 7.196], [-1.55, 6.267, 7.191], [-4.652, 8.059, 7.729], [-0.004, 0.007, 7.729], [-1.551, 8.066, 7.747], [1.554, 2.689, 7.747], [-6.202, 10.75, 7.739], [-3.106, 10.768, 7.739], [-3.098, 5.368, 7.792], [-1.557, 2.698, 7.792], [-0.0, 5.377, 7.833], [-1.552, 8.111, 9.639], [1.593, 2.664, 9.638], [-4.633, 8.057, 9.626], [0.006, 0.023, 9.626], [-6.209, 10.74, 9.647], [-3.118, 10.766, 9.647], [-3.118, 5.384, 9.702], [-1.552, 2.672, 9.702], [-0.011, 5.37, 9.752], [-3.121, 8.992, 10.162], [-7.746, 11.624, 10.161], [3.108, 3.583, 10.198], [-4.657, 6.274, 10.197], [-4.672, 11.678, 10.187], [-6.195, 8.938, 10.186], [-1.571, 6.307, 10.289], [0.021, 3.55, 10.289], [-3.1, 3.586, 10.327], [0.376, 2.856, 12.334], [-1.995, 6.956, 12.334], [-5.99, 8.542, 12.299], [-4.912, 12.051, 12.3], [-7.599, 11.344, 12.34], [-3.287, 9.258, 12.341], [-4.637, 6.186, 12.389], [3.041, 3.645, 12.39], [1.544, 6.263, 12.511], [-3.119, 11.643, 14.266], [-5.446, 10.294, 14.268], [1.072, 4.371, 14.414], [-0.331, 6.801, 14.403], [-2.664, 5.452, 14.43], [-1.263, 3.024, 14.422], [-4.054, 7.876, 14.614], [0.142, 0.61, 14.616], [2.475, 1.957, 14.618], [-1.721, 9.222, 14.618], [-3.664, 9.883, 16.586], [-5.899, 8.38, 16.57], [-4.477, 5.925, 16.646], [-2.192, 7.345, 16.585], [2.898, 3.912, 16.648], [0.615, 2.483, 16.587], [-7.237, 10.7, 16.585], [-4.998, 12.205, 16.566], [-0.789, 4.909, 16.569], [1.534, 6.258, 16.549], [-5.449, 10.29, 18.737], [-4.056, 7.878, 18.677], [-1.73, 9.219, 18.656], [-0.319, 6.782, 18.699], [1.061, 4.37, 18.715], [2.479, 1.941, 18.653], [0.151, 0.608, 18.66], [-3.122, 11.64, 18.729], [-2.646, 5.448, 18.708], [-1.267, 3.039, 18.721], [-3.549, 9.739, 20.778], [-5.909, 8.418, 20.823], [-4.54, 5.974, 20.775], [-2.2, 7.323, 20.832], [2.958, 3.794, 20.77], [0.605, 2.496, 20.822], [-7.337, 10.867, 20.782], [-4.976, 12.161, 20.836], [-0.79, 4.938, 20.786], [1.548, 6.256, 20.834], [-5.457, 10.288, 22.855], [-4.064, 7.859, 22.863], [-1.733, 9.205, 22.919], [-0.344, 6.791, 22.941], [1.087, 4.388, 22.87], [2.453, 1.96, 22.928], [0.134, 0.588, 22.924], [-3.122, 11.622, 22.903], [-2.66, 5.428, 22.905], [-1.231, 3.023, 22.857]]}}], "run_times": ["structure search with the learned potential PET-MAD, 3 runs (77 to 241 atoms): 368 to 1,306 s each on 16 vCPUs (AMD EPYC, Intel Xeon).", "r²SCAN relaxation in our DFT code (241 atoms): 915 s on 16 vCPUs (AMD EPYC).", "r²SCAN single point in our DFT code (241 atoms): 1,446 s on 16 vCPUs (AMD EPYC)."]}